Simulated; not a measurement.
{"formula": "Sc4FePt3", "space_group": "P4/mmm", "property": "magnetic moments under pressure", "method": {"name": "r²SCAN, from cells of slightly less and more volume with the shape and atoms relaxed, at 0 K", "program": "dft", "known_error": "In our tests of r²SCAN on three strongly magnetic metals, the net moment's fall with pressure was within 12% of the measured one in two of them, but three times too small in YFe₂, and in 29 crystals whose d ln m/d ln V was 1 or more, another meta-GGA found no magnetic order in half, and typically differed by a factor of two in the rest."}, "notes": ["The values leave out spin–orbit coupling.", "The remaining notes are on the crystal's structure and ground state.", "r²SCAN puts the magnetic metals Cr, Fe and Co too low in energy beside many of their compounds, so one that has been made can seem unstable, most of all where that element is among its competing phases.", "r²SCAN can give a metal moments that are too large, or that the real one lacks, and can choose the wrong order."], "caution": "Some of these results are doubtful; see the notes after them.", "values": {"log_moment_slope_with_log_volume": null, "hydrostatic_bulk_modulus_GPa": null}, "structure": {"cell": {"a": 3.292, "c": 12.83}, "sites": [["Sc", "2g", 0, 0, 0.1213], ["Sc", "2g", 0, 0, 0.3734], ["Fe", "1c", 0.5, 0.5, 0], ["Pt", "1d", 0.5, 0.5, 0.5], ["Pt", "2h", 0.5, 0.5, 0.2514]], "relaxed_in": "r²SCAN", "starting_structure": "a guess, made by putting other elements into a known structure and scaling its cell"}, "ground_state": {"method": "r²SCAN", "program": "dft", "energy_above_hull_meV_per_atom": 78, "magnetic_order": "ferromagnetic"}, "notes_on_the_results": {"notes": ["Under pressure the cell's shape doesn't follow smoothly, so the numbers that follow may be far off, and don't count as results. With 2% less and more volume (steps of 0.02 in ln V), and the shape and atoms relaxed, in the same magnetic order, the pressure changes by +2.48 and −1.87 GPa, which is a bulk modulus of 109 GPa. Each 1% of volume changes a by 0.31% and c by 0.38%. The integral of the spin density's size, which is 0.47 μB per atom, changes by −4.35% when squeezed and by +1.85% when stretched. Those make no single slope, as where the spin state changes. The squeezed side alone gives a d ln m/d ln V of 2.18 and the stretched side 0.93, and neither counts as a result.", "Its elastic constants didn't settle whether the structure is mechanically stable, and these results are for it with its symmetry kept."]}, "run_times": {"this_property": ["r²SCAN relaxation in a fixed cell, 7 runs (8 atoms, 676 k-points, spin-polarised): from 20 s (3 steps) to 99 s (7 steps) on 16 vCPUs, summing to 5.1 min."]}}